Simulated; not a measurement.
{"formula": "Cs4Br3Cl", "space_group": "Cmmm", "property": "band gap", "method": {"name": "HSE06, without phonons or spin–orbit coupling, but for the values that name the coupling", "program": "dft"}, "notes": ["The change that spin–orbit coupling makes to the gap is from HSE06 made self-consistent with it."], "values": {"band_gap_eV": 5.65, "gap_type": "direct", "valence_top_at": "Γ", "conduction_bottom_at": "Γ", "least_direct_gap_eV": 5.65, "band_gap_with_spin_orbit_eV": 5.48, "least_direct_gap_with_spin_orbit_eV": 5.48}, "structure": {"cell": {"a": 10.111, "b": 14.298, "c": 5.055}, "sites": [["Cs", "4g", 0.2417, 0, 0], ["Cs", "4j", 0, 0.2457, 0.5], ["Br", "2c", 0.5, 0, 0.5], ["Br", "4e", 0.25, 0.25, 0], ["Cl", "2d", 0, 0, 0.5]], "relaxed_in": "r²SCAN+rVV10", "starting_structure": "a calculated one from the Alexandria database"}, "ground_state": {"method": "r²SCAN+rVV10", "program": "dft", "energy_above_hull_meV_per_atom": 44, "band_gap_eV": 4.94, "magnetic_order": "none"}, "notes_on_the_results": {"on_the_method": {"known_error": "In our tests on ten ionic halides to which it gave 4 to 6 eV, HSE06 was 1.1 to 2.6 eV narrower than the measured band gap."}}, "run_times": {"this_property": ["HSE06 single point (8 atoms, 16 k-points): 6 s on 16 vCPUs (AMD EPYC).", "r²SCAN+SOC single point with band energies (8 atoms, 16 k-points, with a search for the band edges over many further k-points): 10 s on 16 vCPUs (Intel Xeon).", "HSE06 single point with band energies (8 atoms, 12 k-points, bands at 3 k-points): 14 s on 16 vCPUs (Intel Xeon).", "HSE06+SOC single point (8 atoms, 12 k-points): 56 s on 16 vCPUs (Intel Xeon).", "r²SCAN single point, 2 runs (8 atoms): 7 s (32 k-points) and 10 s (120 k-points) on 4 vCPUs.", "r²SCAN single point with band energies, 2 runs (8 atoms, 32 k-points): 5 s (bands at 8 k-points) and 8 s (bands at 33 k-points) on 4 vCPUs (AMD EPYC).", "Together these used 25 vCPU-minutes."]}}